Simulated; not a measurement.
{"material": "amorphous SiO₂/largely crystalline HfO₂ with an oxide layer of 75% Ac and 25% Ga", "family": "dipole layers between amorphous silica and largely crystalline hafnia", "design": {"dopant": "Ac", "codopant": "Ga", "share": 25}, "added_cations_1e14_per_cm2": {"Ac": 5.44, "Ga": 1.81}, "method": "Learned potentials made this structure. NEP89 quenched the two films, and PET-MAD relaxed them, and then, with every mass set to 25 u, melted the middle of the stack at 5000 K, held it at 3200 K for 4.5 ps, cooled it to 1400 K in 9 ps and then to 100 K, and relaxed it. r²SCAN at 500 eV (PAW, Γ point, dipole correction) then relaxed it for up to 12 steps, towards 0.12 eV/Å. Atoms tagged 0 stayed where the potentials put them, and those tagged 2 moved as one body. The undoped stacks' and crystalline oxides' values were calculated beforehand in the DFT code, with the same PAW files. A threshold shift is the vacuum step of a blank, which is the same stack with a layer of HfO₂, less this stack's.", "check_against_measurements": "This method missed its check: for six elements, differences between mean shifts were 0.32 V off, where 0.25 was allowed and predicting no change gives 0.44. That supports a large change's direction, and not its size. The other quantities are unchecked. No measured shift was compared for Ac. No measured shift was compared for Ga.", "limits": "There is no silicon channel, gate metal or fixed charge, and the layer was put at the interface by hand. The potentials have no explicit long-range electrostatics. PET-MAD's energies favour large dipoles more than r²SCAN's do, so it probably exaggerates differences between layers. The slab's free faces can set its gap. The melt's height is fixed by an assumed volume for each oxide, which the added thickness mostly repeats.", "note": "This is one small glass. Its step scatters from glass to glass by 0.6 to 1.2 V, depending on the layer, so only the mean of many is a prediction. A state's shares are as the DFT code divides it among the atoms, and another division would give other shares.", "zero_of_the_shifts": "The blank only adds HfO₂ to HfO₂, which should shift nothing, yet its vacuum step lies 0.26 ± 0.05 V from that of the stack with no layer, for an unknown cause. So the zero of these shifts is unsure by about that much, and those from the blank were mostly more negative than the measured ones.", "threshold_shift_of_all_cells_V": {"mean": -0.491, "standard_error": 0.072, "cells": 126, "mean_from_the_stack_with_no_layer": -0.238}, "r2SCAN": {"vacuum_step_hafnia_less_silica_eV": -1.607, "slab_gap_eV": 3.97, "highest_filled_state_shares": {"O": 0.95, "Si": 0.0, "Hf": 0.04, "Ac": 0.01, "Ga": 0.0}, "lowest_empty_state_shares": {"O": 0.48, "Si": 0.0, "Hf": 0.32, "Ac": 0.01, "Ga": 0.19}, "threshold_shift_V": -0.096, "largest_force_left_eV_per_angstrom": 0.098, "dopants": {"Ac": {"effective_coordination_number": 5.97, "oxygen_bond_angstrom": 2.554, "share_of_its_oxygens_on_Si": 0.4, "share_of_its_oxygens_on_Hf": 0.7}, "Ga": {"effective_coordination_number": 3.85, "oxygen_bond_angstrom": 1.864, "share_of_its_oxygens_on_Si": 0.12, "share_of_its_oxygens_on_Hf": 0.88}}, "Si_O_Si_bridges": 43, "oxygens_on_one_Si": 10, "O_O_bonds": 0}, "structure_from_the_learned_potentials": {"cell_angstrom": [10.5, 10.5, 29.0], "elements": "O O O O O Si Si Si Si O Si Si O O O O O O O O Si Si O O Si Si O O O O Si O O Si Si O O Si O O Si Si Si Si O Si O O O O O O Si Si O O O Si O O O O O Si O O O O O Si O O Hf O Hf Hf Hf Hf O O O O O O O O O O O Hf O O O O O O O O O O O O O O Hf Hf Hf O O O O O Hf Hf Hf O O O O O Hf Hf Hf Hf Hf Hf O Hf O Hf Hf O O O O O Hf Hf O O Hf O O O O O O O O O O O Ac Ga Ga Ac O O O O Ac Ac Ac Ac", "tags": "01101001111001001110010101100011110000111111101110000111000000000011100122111121112121122122212112121221121221212121121212212222112211112122211211111111111111111111", "positions_angstrom": [[1.5, 6.109, 8.337], [6.235, 7.502, 14.378], [9.399, 9.865, 12.031], [9.453, 1.032, 5.01], [9.216, 7.302, 12.038], [4.208, 8.184, 6.015], [9.647, 2.476, 5.805], [8.603, 8.638, 12.708], [0.228, 7.15, 11.501], [3.782, 9.734, 10.561], [7.136, 4.309, 9.315], [3.072, 6.487, 8.204], [7.533, 4.379, 7.706], [8.337, 4.268, 10.472], [8.498, 3.562, 5.392], [2.8, 2.696, 7.329], [2.24, 1.596, 9.629], [0.294, 3.356, 9.95], [5.265, 6.858, 11.87], [9.347, 2.106, 7.368], [7.524, 4.675, 6.12], [9.884, 4.64, 10.26], [7.769, 8.031, 7.449], [5.922, 2.471, 12.448], [6.704, 9.218, 7.479], [0.13, 6.832, 8.644], [8.864, 8.546, 14.283], [3.265, 4.152, 5.245], [8.193, 6.123, 5.736], [9.105, 8.671, 5.209], [1.305, 2.351, 10.711], [6.148, 2.593, 15.144], [9.204, 0.407, 9.5], [6.632, 1.948, 11.089], [9.963, 10.041, 5.522], [0.976, 9.902, 5.002], [5.645, 8.907, 6.294], [2.952, 1.328, 8.194], [5.978, 0.551, 10.666], [0.388, 1.15, 11.355], [5.816, 8.008, 12.852], [4.853, 5.935, 10.548], [9.363, 0.661, 11.079], [5.106, 2.593, 13.847], [9.641, 5.644, 9.038], [2.338, 2.895, 5.773], [8.195, 1.68, 11.514], [3.756, 6.744, 9.657], [7.078, 8.763, 12.222], [3.351, 7.867, 7.368], [0.69, 3.065, 5.64], [9.98, 10.101, 7.144], [4.397, 5.188, 5.883], [4.981, 10.257, 9.647], [5.878, 9.134, 8.886], [4.074, 4.699, 11.16], [5.934, 4.643, 5.68], [2.359, 10.478, 5.617], [3.961, 5.355, 7.452], [3.424, 9.337, 5.195], [2.252, 0.192, 7.249], [2.692, 1.472, 5.023], [4.458, 0.77, 8.458], [8.807, 7.499, 6.342], [10.143, 7.243, 7.205], [4.354, 6.725, 5.268], [0.329, 7.77, 9.975], [6.444, 2.904, 9.775], [6.172, 5.564, 9.671], [9.003, 0.622, 7.925], [7.481, 0.161, 7.496], [1.339, 7.639, 12.558], [3.954, 5.02, 23.569], [5.104, 3.268, 23.994], [10.028, 0.534, 16.897], [7.685, 4.94, 19.844], [5.58, 9.666, 18.3], [0.164, 1.854, 19.681], [10.354, 3.278, 23.998], [1.584, 6.877, 20.319], [2.674, 9.428, 14.857], [4.069, 5.11, 19.354], [2.662, 3.276, 23.945], [0.612, 2.152, 17.815], [5.424, 5.02, 22.18], [1.361, 3.297, 20.418], [6.871, 6.703, 20.357], [5.423, 8.521, 22.177], [10.35, 10.277, 23.993], [2.624, 5.705, 16.733], [7.908, 10.276, 23.943], [7.95, 8.525, 21.986], [5.425, 1.523, 22.175], [6.311, 1.273, 18.037], [2.659, 10.273, 23.94], [5.653, 7.924, 16.937], [7.488, 8.769, 18.288], [2.703, 1.528, 21.985], [4.358, 10.149, 16.783], [2.701, 8.527, 21.981], [1.435, 0.179, 20.256], [5.101, 10.272, 23.99], [5.098, 6.77, 23.993], [6.572, 10.325, 20.267], [7.718, 8.285, 16.114], [1.289, 10.278, 22.467], [7.515, 1.491, 19.73], [7.952, 5.024, 21.988], [10.35, 6.774, 23.994], [4.068, 4.14, 16.858], [7.907, 6.778, 23.944], [1.391, 4.826, 18.108], [6.542, 3.272, 22.468], [8.464, 8.015, 19.794], [1.292, 3.278, 22.47], [3.853, 9.692, 19.459], [1.334, 10.052, 17.597], [7.954, 1.527, 21.987], [2.188, 7.466, 17.56], [7.911, 3.276, 23.945], [4.967, 3.568, 18.609], [3.951, 8.521, 23.566], [9.202, 8.525, 23.571], [2.205, 5.089, 19.921], [6.538, 6.772, 22.469], [9.205, 5.024, 23.572], [2.657, 6.777, 23.936], [3.957, 1.522, 23.569], [9.176, 0.616, 19.077], [4.497, 8.65, 15.357], [6.54, 10.273, 22.468], [0.173, 8.527, 22.181], [6.796, 10.093, 15.759], [9.02, 3.192, 19.636], [10.272, 8.594, 19.429], [6.394, 3.214, 20.277], [9.205, 1.527, 23.572], [1.68, 8.744, 19.109], [0.175, 1.531, 22.182], [2.702, 5.022, 21.983], [1.287, 6.776, 22.465], [6.761, 4.475, 18.025], [0.598, 0.702, 15.292], [0.173, 5.026, 22.179], [3.751, 6.71, 15.303], [4.666, 9.05, 13.289], [3.698, 2.076, 19.018], [0.296, 5.474, 11.379], [2.076, 2.892, 11.989], [9.458, 9.13, 16.656], [3.94, 1.485, 14.022], [8.258, 6.294, 16.124], [9.718, 4.49, 17.109], [6.983, 1.349, 16.199], [3.24, 0.8, 20.207], [5.99, 5.294, 15.652], [1.131, 5.53, 15.486], [4.524, 4.106, 13.986], [9.062, 6.118, 19.06], [8.652, 2.036, 16.514], [2.698, 1.248, 16.308], [2.738, 10.339, 12.492], [0.725, 8.212, 15.299], [2.64, 5.022, 12.862]]}, "structure_after_r2SCAN": {"cell_angstrom": [10.5, 10.5, 29.0], "elements": "O O O O O Si Si Si Si O Si Si O O O O O O O O Si Si O O Si Si O O O O Si O O Si Si O O Si O O Si Si Si Si O Si O O O O O O Si Si O O O Si O O O O O Si O O O O O Si O O Hf O Hf Hf Hf Hf O O O O O O O O O O O Hf O O O O O O O O O O O O O O Hf Hf Hf O O O O O Hf Hf Hf O O O O O Hf Hf Hf Hf Hf Hf O Hf O Hf Hf O O O O O Hf Hf O O Hf O O O O O O O O O O O Ac Ga Ga Ac O O O O Ac Ac Ac Ac", "tags": "01101001111001001110010101100011110000111111101110000111000000000011100122111121112121122122212112121221121221212121121212212222112211112122211211111111111111111111", "positions_angstrom": [[1.5, 6.109, 8.337], [5.937, 7.182, 14.294], [9.032, 9.724, 11.937], [9.453, 1.032, 5.01], [8.931, 7.144, 11.83], [4.208, 8.184, 6.015], [9.647, 2.476, 5.805], [8.264, 8.437, 12.543], [-0.026, 7.033, 11.417], [3.732, 9.643, 10.455], [7.054, 4.236, 9.28], [3.072, 6.487, 8.204], [7.533, 4.379, 7.706], [8.24, 4.273, 10.429], [8.498, 3.562, 5.392], [2.8, 2.696, 7.329], [2.16, 1.521, 9.611], [0.126, 3.16, 9.94], [5.018, 6.4, 11.918], [9.347, 2.106, 7.368], [7.524, 4.675, 6.12], [9.797, 4.505, 10.17], [7.769, 8.031, 7.449], [5.736, 2.304, 12.373], [6.704, 9.218, 7.479], [0.084, 6.722, 8.607], [8.496, 8.265, 14.11], [3.265, 4.152, 5.245], [8.193, 6.123, 5.736], [9.105, 8.671, 5.209], [1.175, 2.198, 10.71], [5.749, 2.232, 15.054], [9.121, 0.386, 9.49], [6.543, 1.856, 11.048], [9.963, 10.041, 5.522], [0.976, 9.902, 5.002], [5.645, 8.907, 6.294], [2.952, 1.328, 8.194], [6.013, 0.424, 10.599], [0.267, 0.948, 11.335], [5.523, 7.67, 12.774], [4.68, 5.676, 10.456], [9.204, 0.568, 11.08], [4.789, 2.286, 13.7], [9.682, 5.436, 8.878], [2.338, 2.895, 5.773], [8.114, 1.675, 11.516], [3.709, 6.72, 9.668], [6.725, 8.463, 12.078], [3.351, 7.867, 7.368], [0.69, 3.065, 5.64], [9.98, 10.101, 7.144], [4.397, 5.188, 5.883], [4.953, 10.188, 9.609], [5.854, 9.075, 8.848], [3.81, 4.419, 10.842], [5.934, 4.643, 5.68], [2.359, 10.478, 5.617], [3.961, 5.355, 7.452], [3.424, 9.337, 5.195], [2.252, 0.192, 7.249], [2.692, 1.472, 5.023], [4.458, 0.77, 8.458], [8.807, 7.499, 6.342], [10.143, 7.243, 7.205], [4.354, 6.725, 5.268], [0.144, 7.68, 9.922], [6.399, 2.814, 9.729], [6.046, 5.447, 9.618], [9.003, 0.622, 7.925], [7.481, 0.161, 7.496], [1.035, 7.572, 12.489], [3.526, 4.562, 23.372], [4.676, 2.811, 23.797], [9.618, 0.152, 16.703], [7.262, 4.479, 19.63], [5.149, 9.193, 18.18], [-0.255, 1.442, 19.466], [9.926, 2.821, 23.801], [1.188, 6.413, 20.131], [2.384, 9.17, 14.746], [3.708, 4.581, 19.265], [2.234, 2.819, 23.748], [0.2, 1.754, 17.612], [4.996, 4.562, 21.983], [0.942, 2.863, 20.227], [6.456, 6.244, 20.171], [4.995, 8.064, 21.981], [9.922, 9.82, 23.796], [2.217, 5.318, 16.498], [7.48, 9.818, 23.747], [7.522, 8.068, 21.789], [4.997, 1.066, 21.978], [5.914, 0.856, 17.875], [2.231, 9.816, 23.744], [5.208, 7.512, 16.847], [7.097, 8.347, 18.103], [2.275, 1.071, 21.789], [3.966, 9.788, 16.711], [2.273, 8.07, 21.784], [0.992, -0.263, 20.074], [4.673, 9.814, 23.794], [4.67, 6.312, 23.796], [6.149, 9.878, 20.092], [7.345, 7.909, 15.926], [0.861, 9.821, 22.271], [7.111, 1.046, 19.538], [7.524, 4.567, 21.792], [9.922, 6.317, 23.797], [3.635, 3.74, 16.702], [7.479, 6.321, 23.747], [1.012, 4.434, 17.892], [6.114, 2.815, 22.272], [8.056, 7.548, 19.581], [0.864, 2.821, 22.273], [3.404, 9.215, 19.326], [0.925, 9.623, 17.417], [7.526, 1.07, 21.79], [1.78, 7.059, 17.365], [7.483, 2.818, 23.748], [4.56, 3.086, 18.393], [3.523, 8.064, 23.37], [8.774, 8.067, 23.375], [1.816, 4.63, 19.705], [6.11, 6.314, 22.272], [8.777, 4.567, 23.376], [2.229, 6.319, 23.74], [3.529, 1.064, 23.372], [8.772, 0.185, 18.883], [4.167, 8.342, 15.238], [6.112, 9.816, 22.271], [-0.255, 8.07, 21.985], [6.28, 9.66, 15.543], [8.593, 2.737, 19.5], [9.86, 8.132, 19.253], [5.971, 2.757, 20.097], [8.777, 1.07, 23.376], [1.271, 8.302, 18.905], [-0.253, 1.073, 21.985], [2.274, 4.564, 21.787], [0.859, 6.318, 22.268], [6.352, 4.018, 17.832], [0.183, 0.248, 15.094], [-0.255, 4.568, 21.983], [3.366, 6.375, 15.114], [4.309, 8.642, 13.157], [3.258, 1.614, 18.807], [0.152, 5.374, 11.295], [1.849, 2.78, 12.011], [9.038, 8.772, 16.489], [3.672, 1.131, 13.804], [7.878, 5.937, 15.958], [9.327, 4.114, 16.844], [6.548, 0.907, 16.026], [2.79, 0.345, 19.996], [5.601, 4.954, 15.532], [0.74, 5.137, 15.26], [4.197, 3.789, 13.84], [8.637, 5.658, 18.855], [8.225, 1.589, 16.305], [2.321, 0.87, 16.097], [2.441, 10.015, 12.322], [0.408, 7.956, 15.158], [2.48, 4.964, 12.697]]}, "run_times": ["melt and quench of 2 cells with the learned potential PET-MAD, 64 runs (164 atoms): 3,773 to 7,438 s each on 4 vCPUs (AMD EPYC).", "r²SCAN relaxation, 128 runs (164 atoms): 340 to 8,489 s each on 16 vCPUs (AMD EPYC, Intel Xeon).", "HSE06 single point, 4 runs (164 atoms): 819 to 1,460 s each on 16 vCPUs (AMD EPYC)."]}